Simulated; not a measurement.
{"material": "Pt(001) on Mo₂C(110) (ζ-Fe₂N structure)", "family": "metal films on ceramics with which they would react", "design": {"metal": "Pt(001)", "substrate": "Mo2C(110)"}, "interface": "Pt(001) on Mo₂C(110) (ζ-Fe₂N structure)", "metal_structure": "fcc", "model": "A clean film on a clean face, at 0 K. It is strained to a common cell with at least six of its atoms to a layer, and never to a smaller one or a multiple of that, even where the two lattices match, so it usually meets the face at many different sites. The work of adhesion is the work to part them, or twice the metal's surface energy if that is less. The contact angle follows from it by the Young–Dupré equation.", "method": "r²SCAN+rVV10 with PAW at 450 eV, in the DFT code. The learned potential PET-MAD searched for the face's reconstruction and the film's placing, and DFT relaxed the lowest that it found, with the ceramic's lower half held and the film's outer layers rigid. There is no dipole correction. Each material's crystal and surface energy, and an insulator's band edges, were calculated once beforehand, and aren't among this design's timed runs.", "check_against_measurements": {"summary": "This method failed its check. On 45 pairs that would react, changes in the work of adhesion were 1.3 J/m² from those of liquid drops, mostly read at second hand, where 0.45 was allowed and predicting none gives 0.94. Under half of the large changes had the right sign. The drops' works were divided by 0.78, for temperature. A real drop lies on the products of its reaction, while this film lies on the unreacted crystal. The angle was not scored, and the height and any barrier are unchecked.", "properties": {}}, "work_of_adhesion_J_per_m2": 4.55, "work_to_part_J_per_m2": 4.55, "work_to_part_before_sides_relax_J_per_m2": 5.65, "work_to_part_by_PET_MAD_J_per_m2": 3.73, "given_back_as_sides_relax_J_per_m2": {"film": 0.63, "ceramic": 0.47}, "contact_angle_degrees": 35, "metal_surface_energy_J_per_m2": 2.5, "ceramic_surface_energy_mean_of_both_faces_J_per_m2": 3.33, "first_layer_above_highest_ceramic_atom_angstrom": 1.78, "first_layer_to_nearest_ceramic_atom": {"Pt–Mo": {"least_angstrom": 2.41, "mean_angstrom": 2.6, "film_atoms": 16, "film_atoms_near_the_least": 14, "near_means_within_angstrom": 0.35}, "Pt–C": {"least_angstrom": 2.12, "mean_angstrom": 3.18, "film_atoms": 16, "film_atoms_near_the_least": 2, "near_means_within_angstrom": 0.35}}, "in_the_top_angstrom_of_a_cell_of_the_bare_face": "4 Mo and 2 C", "area_angstrom2": 119.5, "film_principal_strains": [-0.007, -0.0238], "angle_as_laid_between_film_shortest_in_plane_bond_and_face_shortest_repeat_degrees": 44.5, "k_mesh": [3, 2, 1], "crystals": ["Mo₂C is indexed in Pbcn, with a = 4.718 Å, b = 6.040 Å, c = 5.197 Å, as DFT relaxed it. It started from the Materials Project's entry mp-1552, which PET-MAD relaxed first."], "structure_relaxed_by_PET_MAD": {"cell_angstrom": [[-7.664, 0.0, 0.0], [0.0, -15.592, 0.0], [0.0, 0.0, 28.945]], "elements": ["Mo", "Mo", "Mo", "Mo", "Mo", "Mo", "Mo", "Mo", "Mo", "Mo", "Mo", "Mo", "C", "C", "C", "C", "C", "C", "C", "C", "C", "C", "C", "C", "Mo", "Mo", "Mo", "Mo", "Mo", "Mo", "Mo", "Mo", "Mo", "Mo", "Mo", "Mo", "Mo", "Mo", "Mo", "Mo", "Mo", "Mo", "Mo", "Mo", "Mo", "Mo", "Mo", "Mo", "C", "C", "C", "C", "C", "C", "C", "C", "C", "C", "C", "C", "Mo", "Mo", "Mo", "Mo", "Mo", "Mo", "Mo", "Mo", "Mo", "Mo", "Mo", "Mo", "Mo", "Mo", "Mo", "Mo", "Mo", "Mo", "Mo", "Mo", "Mo", "Mo", "Mo", "Mo", "C", "C", "C", "C", "C", "C", "C", "C", "C", "C", "C", "C", "Mo", "Mo", "Mo", "Mo", "Mo", "Mo", "Mo", "Mo", "Mo", "Mo", "Mo", "Mo", "Pt", "Pt", "Pt", "Pt", "Pt", "Pt", "Pt", "Pt", "Pt", "Pt", "Pt", "Pt", "Pt", "Pt", "Pt", "Pt", "Pt", "Pt", "Pt", "Pt", "Pt", "Pt", "Pt", "Pt", "Pt", "Pt", "Pt", "Pt", "Pt", "Pt", "Pt", "Pt", "Pt", "Pt", "Pt", "Pt", "Pt", "Pt", "Pt", "Pt", "Pt", "Pt", "Pt", "Pt", "Pt", "Pt", "Pt", "Pt", "Pt", "Pt", "Pt", "Pt", "Pt", "Pt", "Pt", "Pt", "Pt", "Pt", "Pt", "Pt", "Pt", "Pt", "Pt", "Pt"], "positions_angstrom": [[-3.366, -8.186, 5.5], [-3.366, -2.988, 5.5], [-3.366, -13.383, 5.5], [-7.199, -10.007, 5.5], [-7.199, -4.809, 5.5], [-7.199, -15.204, 5.5], [-0.824, -7.283, 6.356], [-0.824, -2.085, 6.356], [-0.824, -12.48, 6.356], [-4.656, -5.712, 6.356], [-4.656, -0.514, 6.356], [-4.656, -10.909, 6.356], [-2.696, -6.386, 5.951], [-2.696, -1.188, 5.951], [-2.696, -11.583, 5.951], [-6.528, -6.607, 5.952], [-6.528, -1.41, 5.952], [-6.528, -11.805, 5.952], [-0.053, -9.089, 7.166], [-0.053, -3.892, 7.166], [-0.053, -14.287, 7.166], [-3.885, -9.102, 7.166], [-3.885, -3.905, 7.166], [-3.885, -14.3, 7.166], [-1.97, -10.02, 7.127], [-1.97, -4.823, 7.127], [-1.97, -15.218, 7.127], [-5.802, -8.171, 7.127], [-5.802, -2.974, 7.127], [-5.802, -13.369, 7.127], [-6.932, -5.63, 8.102], [-6.932, -0.432, 8.102], [-6.932, -10.827, 8.102], [-3.101, -7.365, 8.102], [-3.101, -2.167, 8.102], [-3.101, -12.562, 8.102], [-0.57, -8.189, 8.992], [-0.57, -2.992, 8.992], [-0.57, -13.386, 8.992], [-4.404, -10.002, 8.992], [-4.404, -4.805, 8.992], [-4.404, -15.2, 8.992], [-5.556, -7.382, 9.909], [-5.556, -2.185, 9.909], [-5.556, -12.58, 9.909], [-1.724, -5.612, 9.909], [-1.724, -0.414, 9.909], [-1.724, -10.809, 9.909], [-7.485, -6.497, 9.95], [-7.485, -1.299, 9.95], [-7.485, -11.694, 9.95], [-3.652, -6.497, 9.95], [-3.652, -1.299, 9.95], [-3.652, -11.694, 9.95], [-4.821, -9.095, 10.854], [-4.82, -3.902, 10.875], [-4.809, -14.29, 10.863], [-0.988, -9.092, 10.875], [-0.988, -3.9, 10.855], [-0.976, -14.296, 10.863], [-6.752, -10.002, 10.934], [-6.739, -4.793, 10.912], [-6.731, -15.175, 10.885], [-2.906, -8.202, 10.91], [-2.919, -2.993, 10.934], [-2.899, -13.412, 10.881], [-4.072, -5.613, 11.832], [-4.082, -0.402, 11.825], [-4.027, -10.779, 11.794], [-0.242, -7.381, 11.834], [-0.193, -2.216, 11.796], [-0.255, -12.589, 11.826], [-5.329, -8.153, 12.677], [-5.307, -2.971, 12.728], [-5.283, -13.364, 12.712], [-1.476, -10.021, 12.732], [-1.5, -4.841, 12.679], [-1.456, -15.223, 12.712], [-6.483, -5.602, 13.715], [-6.387, -0.249, 13.598], [-6.464, -10.797, 13.567], [-2.653, -7.393, 13.718], [-2.632, -2.195, 13.572], [-2.556, -12.742, 13.594], [-4.544, -6.425, 13.712], [-4.503, -1.246, 13.759], [-4.506, -11.668, 13.61], [-0.714, -6.568, 13.712], [-0.67, -1.324, 13.609], [-0.671, -11.746, 13.765], [-1.924, -9.116, 14.676], [-2.05, -3.861, 14.503], [-1.79, -14.363, 14.62], [-5.882, -9.133, 14.502], [-5.752, -3.878, 14.674], [-5.62, -14.219, 14.62], [-7.686, -8.224, 14.837], [-7.735, -3.1, 14.544], [-7.547, -13.439, 14.804], [-3.906, -9.893, 14.545], [-3.853, -4.774, 14.851], [-3.715, -15.149, 14.802], [-1.163, -5.451, 15.396], [-0.848, -0.41, 15.458], [-1.544, -10.948, 15.459], [-5.003, -7.541, 15.398], [-5.362, -2.052, 15.456], [-4.664, -12.584, 15.462], [-10.286, -16.302, 17.256], [-8.271, -14.212, 17.369], [-10.134, -20.139, 17.436], [-8.223, -18.201, 17.204], [-6.401, -16.208, 17.346], [-12.106, -14.383, 17.365], [-10.199, -23.866, 16.487], [-8.186, -22.202, 17.512], [-6.364, -20.321, 16.484], [-12.045, -18.314, 17.578], [-10.231, -27.983, 17.356], [-8.212, -25.878, 17.579], [-6.303, -24.05, 17.438], [-12.018, -21.983, 17.517], [-6.449, -27.884, 17.256], [-12.049, -25.985, 17.207], [-12.089, -16.265, 19.467], [-10.171, -14.305, 19.434], [-12.094, -20.141, 19.52], [-10.089, -18.197, 19.453], [-8.261, -16.237, 19.414], [-6.339, -14.291, 19.433], [-12.025, -24.039, 19.387], [-10.139, -22.113, 19.467], [-8.193, -20.147, 19.387], [-6.372, -18.207, 19.428], [-12.093, -27.951, 19.415], [-10.204, -25.98, 19.431], [-8.262, -24.047, 19.518], [-6.309, -22.074, 19.467], [-8.254, -27.922, 19.468], [-6.255, -25.99, 19.453], [-10.154, -16.245, 21.482], [-8.238, -14.296, 21.482], [-10.154, -20.143, 21.482], [-8.238, -18.194, 21.482], [-6.322, -16.245, 21.482], [-12.07, -14.296, 21.482], [-10.154, -24.041, 21.482], [-8.238, -22.092, 21.482], [-6.322, -20.143, 21.482], [-12.07, -18.194, 21.482], [-10.154, -27.939, 21.482], [-8.238, -25.99, 21.482], [-6.322, -24.041, 21.482], [-12.07, -22.092, 21.482], [-6.322, -27.939, 21.482], [-12.07, -25.99, 21.482], [-12.07, -16.245, 23.445], [-10.154, -14.296, 23.445], [-12.07, -20.143, 23.445], [-10.154, -18.194, 23.445], [-8.238, -16.245, 23.445], [-6.322, -14.296, 23.445], [-12.07, -24.041, 23.445], [-10.154, -22.092, 23.445], [-8.238, -20.143, 23.445], [-6.322, -18.194, 23.445], [-12.07, -27.939, 23.445], [-10.154, -25.99, 23.445], [-8.238, -24.041, 23.445], [-6.322, -22.092, 23.445], [-8.238, -27.939, 23.445], [-6.322, -25.99, 23.445]]}, "structure_relaxed_by_DFT": {"cell_angstrom": [[-7.664, 0.0, 0.0], [0.0, -15.592, 0.0], [0.0, 0.0, 28.945]], "elements": ["Mo", "Mo", "Mo", "Mo", "Mo", "Mo", "Mo", "Mo", "Mo", "Mo", "Mo", "Mo", "C", "C", "C", "C", "C", "C", "C", "C", "C", "C", "C", "C", "Mo", "Mo", "Mo", "Mo", "Mo", "Mo", "Mo", "Mo", "Mo", "Mo", "Mo", "Mo", "Mo", "Mo", "Mo", "Mo", "Mo", "Mo", "Mo", "Mo", "Mo", "Mo", "Mo", "Mo", "C", "C", "C", "C", "C", "C", "C", "C", "C", "C", "C", "C", "Mo", "Mo", "Mo", "Mo", "Mo", "Mo", "Mo", "Mo", "Mo", "Mo", "Mo", "Mo", "Mo", "Mo", "Mo", "Mo", "Mo", "Mo", "Mo", "Mo", "Mo", "Mo", "Mo", "Mo", "C", "C", "C", "C", "C", "C", "C", "C", "C", "C", "C", "C", "Mo", "Mo", "Mo", "Mo", "Mo", "Mo", "Mo", "Mo", "Mo", "Mo", "Mo", "Mo", "Pt", "Pt", "Pt", "Pt", "Pt", "Pt", "Pt", "Pt", "Pt", "Pt", "Pt", "Pt", "Pt", "Pt", "Pt", "Pt", "Pt", "Pt", "Pt", "Pt", "Pt", "Pt", "Pt", "Pt", "Pt", "Pt", "Pt", "Pt", "Pt", "Pt", "Pt", "Pt", "Pt", "Pt", "Pt", "Pt", "Pt", "Pt", "Pt", "Pt", "Pt", "Pt", "Pt", "Pt", "Pt", "Pt", "Pt", "Pt", "Pt", "Pt", "Pt", "Pt", "Pt", "Pt", "Pt", "Pt", "Pt", "Pt", "Pt", "Pt", "Pt", "Pt", "Pt", "Pt"], "positions_angstrom": [[-3.366, -8.186, 5.5], [-3.366, -2.988, 5.5], [-3.366, -13.383, 5.5], [-7.199, -10.007, 5.5], [-7.199, -4.809, 5.5], [-7.199, -15.204, 5.5], [-0.824, -7.283, 6.356], [-0.824, -2.085, 6.356], [-0.824, -12.48, 6.356], [-4.656, -5.712, 6.356], [-4.656, -0.514, 6.356], [-4.656, -10.909, 6.356], [-2.696, -6.386, 5.951], [-2.696, -1.188, 5.951], [-2.696, -11.583, 5.951], [-6.528, -6.607, 5.952], [-6.528, -1.41, 5.952], [-6.528, -11.805, 5.952], [-0.053, -9.089, 7.166], [-0.053, -3.892, 7.166], [-0.053, -14.287, 7.166], [-3.885, -9.102, 7.166], [-3.885, -3.905, 7.166], [-3.885, -14.3, 7.166], [-1.97, -10.02, 7.127], [-1.97, -4.823, 7.127], [-1.97, -15.218, 7.127], [-5.802, -8.171, 7.127], [-5.802, -2.974, 7.127], [-5.802, -13.369, 7.127], [-6.932, -5.63, 8.102], [-6.932, -0.432, 8.102], [-6.932, -10.827, 8.102], [-3.101, -7.365, 8.102], [-3.101, -2.167, 8.102], [-3.101, -12.562, 8.102], [-0.57, -8.189, 8.992], [-0.57, -2.992, 8.992], [-0.57, -13.386, 8.992], [-4.404, -10.002, 8.992], [-4.404, -4.805, 8.992], [-4.404, -15.2, 8.992], [-5.556, -7.382, 9.909], [-5.556, -2.185, 9.909], [-5.556, -12.58, 9.909], [-1.724, -5.612, 9.909], [-1.724, -0.414, 9.909], [-1.724, -10.809, 9.909], [-7.485, -6.497, 9.95], [-7.485, -1.299, 9.95], [-7.485, -11.694, 9.95], [-3.652, -6.497, 9.95], [-3.652, -1.299, 9.95], [-3.652, -11.694, 9.95], [-4.804, -9.105, 10.868], [-4.808, -3.909, 10.874], [-4.803, -14.29, 10.874], [-0.976, -9.085, 10.876], [-0.971, -3.888, 10.868], [-0.97, -14.296, 10.874], [-6.746, -9.979, 10.906], [-6.741, -4.78, 10.89], [-6.734, -15.173, 10.891], [-2.908, -8.213, 10.892], [-2.913, -3.015, 10.905], [-2.902, -13.414, 10.889], [-4.064, -5.618, 11.825], [-4.062, -0.403, 11.8], [-4.039, -10.804, 11.809], [-0.233, -7.376, 11.826], [-0.205, -2.188, 11.81], [-0.231, -12.59, 11.801], [-5.327, -8.169, 12.678], [-5.32, -2.961, 12.688], [-5.319, -13.349, 12.71], [-1.486, -10.03, 12.692], [-1.493, -4.824, 12.678], [-1.485, -15.237, 12.709], [-6.489, -5.573, 13.644], [-6.455, -0.311, 13.662], [-6.506, -10.758, 13.582], [-2.659, -7.42, 13.646], [-2.673, -2.234, 13.584], [-2.623, -12.683, 13.654], [-4.56, -6.429, 13.716], [-4.536, -1.206, 13.668], [-4.558, -11.662, 13.642], [-0.73, -6.562, 13.717], [-0.726, -1.333, 13.644], [-0.704, -11.785, 13.674], [-1.952, -9.117, 14.641], [-2.011, -3.872, 14.515], [-1.902, -14.363, 14.588], [-5.844, -9.12, 14.518], [-5.784, -3.878, 14.638], [-5.733, -14.219, 14.589], [-7.709, -8.248, 14.74], [-7.725, -3.069, 14.585], [-7.664, -13.449, 14.75], [-3.896, -9.923, 14.583], [-3.876, -4.742, 14.745], [-3.832, -15.136, 14.745], [-1.155, -5.453, 15.403], [-1.006, -0.404, 15.468], [-1.29, -10.851, 15.393], [-4.993, -7.534, 15.402], [-5.099, -2.151, 15.388], [-4.83, -12.588, 15.469], [-10.431, -16.328, 17.229], [-8.379, -14.231, 17.355], [-10.369, -20.153, 17.348], [-8.372, -18.26, 17.178], [-6.489, -16.282, 17.17], [-12.218, -14.37, 17.351], [-10.188, -23.817, 16.476], [-8.322, -22.103, 17.571], [-6.347, -20.386, 16.468], [-12.243, -18.265, 17.683], [-10.321, -27.92, 17.177], [-8.401, -25.939, 17.681], [-6.533, -24.044, 17.349], [-12.153, -22.094, 17.579], [-6.584, -27.872, 17.244], [-12.2, -25.936, 17.18], [-12.221, -16.232, 19.446], [-10.299, -14.292, 19.38], [-12.222, -20.164, 19.484], [-10.222, -18.196, 19.415], [-8.388, -16.247, 19.319], [-6.467, -14.316, 19.382], [-12.183, -24.083, 19.366], [-10.271, -22.126, 19.45], [-8.352, -20.113, 19.363], [-6.534, -18.198, 19.413], [-12.218, -27.949, 19.325], [-10.363, -25.997, 19.41], [-8.391, -24.032, 19.48], [-6.442, -22.069, 19.45], [-8.39, -27.964, 19.448], [-6.388, -25.997, 19.418], [-10.286, -16.25, 21.416], [-8.37, -14.301, 21.416], [-10.286, -20.148, 21.416], [-8.37, -18.199, 21.416], [-6.454, -16.25, 21.416], [-12.202, -14.301, 21.416], [-10.286, -24.046, 21.416], [-8.37, -22.097, 21.416], [-6.454, -20.148, 21.416], [-12.202, -18.199, 21.416], [-10.286, -27.944, 21.416], [-8.37, -25.995, 21.416], [-6.454, -24.046, 21.416], [-12.202, -22.097, 21.416], [-6.454, -27.944, 21.416], [-12.202, -25.995, 21.416], [-12.202, -16.25, 23.379], [-10.286, -14.301, 23.379], [-12.202, -20.148, 23.379], [-10.286, -18.199, 23.379], [-8.37, -16.25, 23.379], [-6.454, -14.301, 23.379], [-12.202, -24.046, 23.379], [-10.286, -22.097, 23.379], [-8.37, -20.148, 23.379], [-6.454, -18.199, 23.379], [-12.202, -27.944, 23.379], [-10.286, -25.995, 23.379], [-8.37, -24.046, 23.379], [-6.454, -22.097, 23.379], [-8.37, -27.944, 23.379], [-6.454, -25.995, 23.379]]}, "notes_on_the_results": {"warnings": ["By PET-MAD's energies of known phases, these two would react, by 0.27 eV an atom. This is their contact before any new phase has grown."]}, "run_times": ["search of a film's placings with PET-MAD (172 atoms): 121 s on 16 vCPUs (AMD EPYC).", "r²SCAN+rVV10 relaxation of a slab, 5 runs (64 to 172 atoms): 106 to 1,003 s each on 16 vCPUs (AMD EPYC, Intel Xeon)."]}